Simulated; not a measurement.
{"material": "amorphous SiO₂/largely crystalline HfO₂ with an oxide layer of 50% Lu and 50% V", "family": "dipole layers between amorphous silica and largely crystalline hafnia", "design": {"dopant": "V", "codopant": "Lu", "share": 50}, "added_cations_1e14_per_cm2": {"Lu": 3.63, "V": 3.63}, "method": "Learned potentials made this structure. NEP89 quenched the two films, and PET-MAD relaxed them, and then, with every mass set to 25 u, melted the middle of the stack at 5000 K, held it at 3200 K for 4.5 ps, cooled it to 1400 K in 9 ps and then to 100 K, and relaxed it. r²SCAN at 500 eV (PAW, Γ point, dipole correction) then relaxed it for up to 12 steps, towards 0.12 eV/Å. Atoms tagged 0 stayed where the potentials put them, and those tagged 2 moved as one body. The undoped stacks' and crystalline oxides' values were calculated beforehand in the DFT code, with the same PAW files. A threshold shift is the vacuum step of a blank, which is the same stack with a layer of HfO₂, less this stack's.", "check_against_measurements": "This method missed its check: for six elements, differences between mean shifts were 0.32 V off, where 0.25 was allowed and predicting no change gives 0.44. That supports a large change's direction, and not its size. The other quantities are unchecked. No measured shift was compared for Lu. No measured shift was compared for V.", "limits": "There is no silicon channel, gate metal or fixed charge, and the layer was put at the interface by hand. The potentials have no explicit long-range electrostatics. PET-MAD's energies favour large dipoles more than r²SCAN's do, so it probably exaggerates differences between layers. The slab's free faces can set its gap. The melt's height is fixed by an assumed volume for each oxide, which the added thickness mostly repeats.", "note": "This is one small glass. Its step scatters from glass to glass by 0.6 to 1.2 V, depending on the layer, so only the mean of many is a prediction. A state's shares are as the DFT code divides it among the atoms, and another division would give other shares.", "zero_of_the_shifts": "The blank only adds HfO₂ to HfO₂, which should shift nothing, yet its vacuum step lies 0.26 ± 0.05 V from that of the stack with no layer, for an unknown cause. So the zero of these shifts is unsure by about that much, and those from the blank were mostly more negative than the measured ones. This layer's mean shift is negative from the blank and positive from the stack with no layer, so the calculation doesn't show which way it moves a threshold.", "threshold_shift_of_all_cells_V": {"mean": -0.132, "standard_error": 0.076, "cells": 128, "mean_from_the_stack_with_no_layer": 0.132}, "r2SCAN": {"vacuum_step_hafnia_less_silica_eV": -0.28, "slab_gap_eV": 1.256, "highest_filled_state_shares": {"O": 0.91, "Si": 0.01, "Hf": 0.02, "Lu": 0.06, "V": 0.0}, "lowest_empty_state_shares": {"O": 0.25, "Si": 0.02, "Hf": 0.0, "Lu": 0.0, "V": 0.73}, "threshold_shift_V": -1.115, "largest_force_left_eV_per_angstrom": 0.106, "dopants": {"Lu": {"effective_coordination_number": 5.19, "oxygen_bond_angstrom": 2.194, "share_of_its_oxygens_on_Si": 0.21, "share_of_its_oxygens_on_Hf": 0.63}, "V": {"effective_coordination_number": 3.7, "oxygen_bond_angstrom": 1.706, "share_of_its_oxygens_on_Si": 0.29, "share_of_its_oxygens_on_Hf": 0.14}}, "Si_O_Si_bridges": 43, "oxygens_on_one_Si": 10, "O_O_bonds": 0}, "structure_from_the_learned_potentials": {"cell_angstrom": [10.5, 10.5, 30.0], "elements": "O O Si O Si O O O O O Si Si O O O O O O O Si O O Si O O O O O Si O O O O Si O Si O Si O O Si O O O Si O O O Si O Si Si Si Si Si O O O O O O O O O Si Si Si Si O Si O Si O O O Hf O O O O O O O Hf Hf O O O O O Hf Hf O O O O O O Hf Hf O O Hf O Hf O O Hf Hf O Hf Hf O O Hf O Hf O O Hf O O O O O O Hf O Hf O O Hf O O O Hf O Hf Hf O O Hf Hf O O O O O Lu O O O O O O V O Lu O O Lu V O V V O Lu O", "tags": "111011001000011111000100110010101011101010011011010000000011000001111111212212121112222111212211112111111221122112221222212122221122111211222112111111111111111111111111", "positions_angstrom": [[2.231, 3.419, 12.048], [10.266, 4.657, 9.785], [2.191, 0.456, 9.689], [2.556, 7.418, 8.927], [1.362, 2.081, 12.022], [8.105, 1.711, 13.943], [2.048, 0.667, 8.1], [3.734, 3.728, 6.166], [1.554, 9.533, 10.091], [0.396, 8.59, 7.882], [4.088, 7.032, 8.577], [5.14, 9.681, 7.048], [4.251, 5.845, 7.489], [8.646, 1.849, 11.189], [3.764, 0.433, 10.105], [8.174, 3.936, 12.609], [0.161, 7.338, 10.084], [0.948, 5.68, 11.895], [7.866, 5.01, 7.777], [4.957, 4.532, 6.851], [5.914, 10.472, 8.249], [8.239, 10.488, 9.487], [1.022, 4.642, 8.74], [4.654, 8.32, 7.787], [8.795, 10.093, 18.669], [6.061, 9.318, 10.412], [7.579, 8.41, 8.078], [7.849, 2.363, 8.517], [8.832, 2.454, 12.674], [9.134, 9.117, 6.006], [6.065, 4.481, 15.747], [1.551, 3.405, 7.828], [7.18, 4.248, 10.163], [1.189, 8.236, 9.23], [9.227, 3.203, 15.746], [10.264, 5.969, 10.808], [4.57, 7.778, 12.324], [7.139, 3.821, 8.597], [3.703, 5.432, 11.846], [9.204, 5.132, 5.634], [2.282, 4.88, 11.399], [6.347, 9.361, 5.972], [3.873, 10.435, 6.374], [2.278, 4.885, 9.76], [5.212, 0.192, 10.791], [7.524, 7.031, 5.891], [6.284, 5.79, 12.04], [2.357, 0.985, 12.746], [2.306, 0.413, 6.516], [4.899, 0.156, 12.404], [7.704, 5.474, 6.229], [7.001, 9.549, 9.072], [0.225, 5.644, 6.022], [2.143, 3.384, 6.286], [7.676, 8.526, 6.453], [5.615, 3.677, 8.068], [6.231, 4.824, 5.822], [2.024, 1.841, 5.783], [4.955, 6.69, 9.892], [6.208, 1.437, 10.484], [0.423, 7.21, 5.566], [0.58, 5.734, 7.616], [1.295, 9.807, 5.851], [1.266, 4.502, 5.457], [0.193, 8.676, 6.291], [4.906, 6.426, 11.485], [7.597, 4.998, 11.533], [7.752, 1.478, 9.916], [8.766, 6.107, 11.351], [8.536, 1.808, 15.552], [3.578, 9.447, 14.46], [0.314, 1.638, 19.503], [9.279, 6.923, 22.708], [8.403, 5.776, 15.029], [7.53, 9.676, 24.481], [5.782, 8.387, 24.102], [0.612, 0.505, 20.69], [2.284, 4.403, 22.518], [0.602, 8.414, 20.503], [4.034, 1.993, 24.54], [0.703, 5.629, 20.73], [2.9, 0.22, 18.676], [8.703, 5.024, 18.297], [9.286, 3.144, 24.106], [0.531, 0.559, 23.007], [5.788, 4.395, 22.521], [0.535, 1.993, 24.535], [7.537, 0.29, 20.832], [0.478, 1.042, 18.017], [3.942, 3.059, 20.478], [9.28, 8.388, 24.1], [9.169, 9.183, 20.46], [4.027, 9.677, 24.476], [7.531, 7.235, 24.528], [4.12, 0.29, 20.906], [7.377, 1.645, 16.731], [4.031, 5.6, 20.878], [5.566, 5.492, 18.812], [7.531, 5.804, 23.002], [7.758, 1.328, 18.981], [7.515, 8.134, 20.824], [5.803, 7.271, 14.712], [4.09, 6.957, 18.832], [7.575, 9.177, 16.134], [0.71, 6.864, 19.052], [4.029, 7.237, 24.528], [4.031, 4.432, 24.473], [2.31, 4.426, 20.41], [5.944, 9.211, 17.117], [0.527, 9.678, 24.472], [4.03, 5.806, 23.002], [7.531, 6.439, 19.138], [7.317, 5.404, 20.829], [7.536, 1.991, 24.542], [4.032, 0.559, 23.014], [0.533, 4.434, 24.469], [4.37, 1.541, 19.251], [5.785, 9.646, 22.523], [2.282, 6.925, 22.704], [5.786, 3.141, 24.108], [2.284, 1.673, 22.72], [6.237, 2.623, 19.371], [5.781, 6.919, 22.711], [4.018, 8.293, 20.387], [2.279, 9.649, 22.518], [9.284, 4.398, 22.518], [2.284, 3.145, 24.104], [5.785, 1.67, 22.726], [5.881, 9.31, 20.493], [1.449, 2.827, 19.501], [9.282, 1.674, 22.722], [7.533, 0.556, 23.015], [9.221, 7.634, 19.035], [0.821, 9.084, 15.93], [2.178, 8.236, 18.585], [2.28, 8.389, 24.097], [7.107, 6.737, 17.029], [5.639, 4.302, 20.429], [0.531, 5.808, 22.996], [7.536, 4.432, 24.476], [9.276, 9.648, 22.521], [2.352, 9.53, 20.288], [9.7, 5.007, 16.609], [0.532, 7.238, 24.524], [5.919, 0.072, 18.815], [0.002, 6.838, 17.112], [9.324, 2.242, 19.677], [1.988, 0.931, 15.467], [2.817, 9.589, 16.802], [3.91, 2.628, 17.586], [3.168, 6.719, 14.418], [9.53, 0.521, 15.765], [6.038, 8.026, 18.864], [1.305, 1.566, 10.484], [4.263, 7.988, 17.024], [0.54, 10.497, 15.001], [0.315, 10.106, 13.472], [1.793, 2.454, 17.147], [4.388, 1.931, 14.319], [0.942, 4.225, 16.8], [5.399, 2.406, 16.149], [6.818, 5.989, 15.553], [4.781, 0.182, 16.462], [3.755, 0.565, 13.644], [4.267, 7.786, 14.066], [10.471, 2.367, 12.806], [9.381, 8.806, 17.015], [2.478, 5.664, 18.791]]}, "structure_after_r2SCAN": {"cell_angstrom": [10.5, 10.5, 30.0], "elements": "O O Si O Si O O O O O Si Si O O O O O O O Si O O Si O O O O O Si O O O O Si O Si O Si O O Si O O O Si O O O Si O Si Si Si Si Si O O O O O O O O O Si Si Si Si O Si O Si O O O Hf O O O O O O O Hf Hf O O O O O Hf Hf O O O O O O Hf Hf O O Hf O Hf O O Hf Hf O Hf Hf O O Hf O Hf O O Hf O O O O O O Hf O Hf O O Hf O O O Hf O Hf Hf O O Hf Hf O O O O O Lu O O O O O O V O Lu O O Lu V O V V O Lu O", "tags": "111011001000011111000100110010101011101010011011010000000011000001111111212212121112222111212211112111111221122112221222212122221122111211222112111111111111111111111111", "positions_angstrom": [[2.331, 3.488, 12.026], [10.249, 4.647, 9.764], [2.231, 0.445, 9.689], [2.556, 7.418, 8.927], [1.497, 2.128, 12.004], [8.326, 1.863, 14.047], [2.048, 0.667, 8.1], [3.734, 3.728, 6.166], [1.555, 9.538, 10.085], [0.396, 8.59, 7.882], [4.088, 7.032, 8.577], [5.14, 9.681, 7.048], [4.251, 5.845, 7.489], [8.668, 1.836, 11.222], [3.8, 0.392, 10.1], [8.265, 3.971, 12.57], [0.167, 7.328, 10.073], [0.868, 5.649, 11.896], [7.866, 5.01, 7.777], [4.957, 4.532, 6.851], [5.914, 10.472, 8.249], [8.244, 10.492, 9.48], [1.022, 4.642, 8.74], [4.654, 8.32, 7.787], [9.213, 10.292, 18.705], [6.083, 9.315, 10.412], [7.579, 8.41, 8.078], [7.849, 2.363, 8.517], [8.948, 2.501, 12.672], [9.134, 9.117, 6.006], [6.492, 4.49, 15.54], [1.551, 3.405, 7.828], [7.18, 4.226, 10.158], [1.189, 8.236, 9.23], [9.721, 3.297, 15.793], [10.221, 5.967, 10.783], [4.768, 7.844, 12.364], [7.139, 3.821, 8.597], [3.601, 5.65, 11.866], [9.204, 5.132, 5.634], [2.258, 4.954, 11.403], [6.347, 9.361, 5.972], [3.873, 10.435, 6.374], [2.261, 4.918, 9.762], [5.243, 0.189, 10.811], [7.524, 7.031, 5.891], [6.237, 5.701, 12.033], [2.538, 1.09, 12.729], [2.306, 0.413, 6.516], [4.979, 0.191, 12.418], [7.704, 5.474, 6.229], [7.001, 9.549, 9.072], [0.225, 5.644, 6.022], [2.143, 3.384, 6.286], [7.676, 8.526, 6.453], [5.615, 3.677, 8.068], [6.231, 4.824, 5.822], [2.024, 1.841, 5.783], [4.958, 6.711, 9.899], [6.232, 1.436, 10.475], [0.423, 7.21, 5.566], [0.58, 5.734, 7.616], [1.295, 9.807, 5.851], [1.266, 4.502, 5.457], [0.193, 8.676, 6.291], [4.918, 6.481, 11.504], [7.589, 4.993, 11.515], [7.778, 1.482, 9.931], [8.708, 6.142, 11.276], [8.938, 1.95, 15.602], [3.859, 9.522, 14.489], [0.757, 1.826, 19.424], [9.69, 7.145, 22.707], [8.828, 5.896, 15.003], [7.94, 9.898, 24.48], [6.192, 8.609, 24.1], [1.085, 0.737, 20.64], [2.694, 4.625, 22.517], [0.997, 8.622, 20.5], [4.444, 2.215, 24.539], [1.108, 5.83, 20.735], [3.335, 0.398, 18.665], [9.207, 5.199, 18.253], [9.696, 3.366, 24.105], [0.941, 0.781, 23.006], [6.198, 4.617, 22.52], [0.946, 2.215, 24.534], [7.938, 0.493, 20.835], [0.922, 1.215, 17.938], [4.322, 3.267, 20.449], [9.69, 8.61, 24.099], [9.548, 9.356, 20.487], [4.437, 9.899, 24.474], [7.941, 7.458, 24.527], [4.529, 0.501, 20.9], [7.79, 1.781, 16.777], [4.423, 5.807, 20.876], [5.943, 5.643, 18.831], [7.942, 6.026, 23.0], [8.164, 1.518, 19.014], [7.905, 8.342, 20.879], [6.174, 7.339, 14.65], [4.505, 7.122, 18.85], [8.015, 9.15, 16.222], [1.108, 7.059, 19.071], [4.439, 7.46, 24.526], [4.442, 4.655, 24.472], [2.706, 4.622, 20.407], [6.364, 9.366, 17.14], [0.937, 9.9, 24.471], [4.44, 6.028, 23.0], [7.963, 6.546, 19.079], [7.736, 5.586, 20.791], [7.946, 2.213, 24.541], [4.442, 0.781, 23.012], [0.943, 4.656, 24.468], [4.776, 1.741, 19.249], [6.196, 9.868, 22.522], [2.692, 7.148, 22.702], [6.196, 3.363, 24.107], [2.694, 1.895, 22.718], [6.641, 2.801, 19.425], [6.191, 7.142, 22.71], [4.438, 8.495, 20.368], [2.689, 9.871, 22.516], [9.694, 4.62, 22.517], [2.695, 3.367, 24.103], [6.195, 1.892, 22.725], [6.291, 9.49, 20.5], [1.867, 3.047, 19.388], [9.692, 1.896, 22.721], [7.943, 0.778, 23.013], [9.599, 7.81, 19.051], [1.252, 9.225, 15.942], [2.572, 8.432, 18.587], [2.691, 8.612, 24.096], [7.348, 6.652, 16.993], [6.037, 4.489, 20.452], [0.941, 6.03, 22.995], [7.946, 4.654, 24.475], [9.686, 9.871, 22.52], [2.759, 9.736, 20.284], [10.17, 5.198, 16.536], [0.942, 7.46, 24.522], [6.311, 0.25, 18.8], [0.41, 7.03, 17.119], [9.766, 2.422, 19.625], [2.399, 1.045, 15.349], [3.221, 9.742, 16.828], [4.344, 2.735, 17.496], [3.535, 6.786, 14.542], [9.907, 0.63, 15.721], [6.489, 8.176, 18.859], [1.399, 1.598, 10.476], [4.686, 8.162, 17.036], [0.914, 10.581, 14.963], [0.637, 10.099, 13.475], [2.218, 2.668, 17.052], [4.647, 2.06, 14.242], [1.449, 4.471, 16.656], [5.801, 2.443, 16.043], [7.201, 6.033, 15.467], [5.226, 0.297, 16.354], [3.903, 0.688, 13.712], [4.594, 7.871, 14.13], [10.588, 2.399, 12.759], [9.842, 9.013, 17.08], [2.871, 5.858, 18.797]]}, "run_times": ["melt and quench of 2 cells with the learned potential PET-MAD, 64 runs (168 atoms): 2,407 to 5,410 s each on 4 vCPUs (AMD EPYC, Intel Xeon).", "r²SCAN relaxation, 128 runs (168 atoms): 108 to 1,601 s each on 16 vCPUs (AMD EPYC, Intel Xeon).", "HSE06 single point, 4 runs (168 atoms): 664 to 1,218 s each on 16 vCPUs (AMD EPYC, Intel Xeon)."]}